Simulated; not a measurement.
{"formula": "PdCuZn6", "space_group": "R-3m", "property": "orbital make-up of the electronic states", "method": {"name": "r²SCAN, with Löwdin's projections of the states", "program": "our DFT code", "known_error": "In our tests on 61 crystals, our DFT code and VASP agreed within 0.05 eV on a centre and 1 point on a share nine times in ten, but another choice of orbitals often changes a share by 10 to 60% of itself, and typically moves a centre by 0.1 eV, or by 0.3 for an early metal's d and 0.7 for a metal's p."}, "notes": ["Our DFT code projects the states on free atoms' orbitals, made orthogonal by Löwdin's method, and our own script averages over energy, so counts and shares are approximate.", "A shell's centre is the mean energy of the middle 80% of its filled states, over all its element's atoms, and its marks are the means around their 10% and 90% points. Its count includes its share of the bonds, so a formally empty shell has one too.", "In our tests against measurement (in arXiv:1505.05245 and arXiv:2007.11150), r²SCAN put the d states of Zn and Cd 1.6 to 3.2 eV too high.", "Energies are from the Fermi level, and states are counted down to −12 eV, or −17 for Zn 3d. A shell may have gaps between its marks, so its centre is a mean and needn't be a level. Weight in a distant band can pull a mark far out, and the centre too.", "Densities of states are of both spins, and are converged to about 5%, except beside narrow peaks and in dips. Those at the Fermi level are averaged over about 0.1 eV, so beside a steep edge they take in its tail."], "caution": "Some of these results are doubtful; see the notes after them.", "values": {"filled_shells": {"Pd 4d": {"electrons_per_atom": 9.6, "centre_eV": -3.61, "lower_mark_eV": -5.7, "upper_mark_eV": -2.2}, "Cu 3d": {"electrons_per_atom": 9.8, "centre_eV": -3.54, "lower_mark_eV": -4.5, "upper_mark_eV": -2.8}, "Zn 3d": {"electrons_per_atom": 10.0, "centre_eV": -8.0, "lower_mark_eV": -8.6, "upper_mark_eV": -7.4}}, "states_at_the_fermi_level_per_eV_per_atom": 0.22, "mean_states_per_eV_per_atom_in_ranges_from_the_fermi_level": {"−1.5 to 0 eV": 0.25, "−0.3 to 0 eV": 0.23, "0 to 0.3 eV": 0.21, "0 to 1.5 eV": 0.19}, "shares_at_the_fermi_level_percent": {"Pd 4d": 8, "Cu 3d": 3, "Zn 3d": 2, "the rest": 87}, "states_at_the_fermi_level_per_eV_per_atom_of_its_element": {"Pd 4d": 0.15, "Cu 3d": 0.052, "Zn 3d": 0.005}}, "structure": {"cell": {"a": 4.244, "c": 20.835}, "sites": [["Pd", "3a", 0, 0, 0], ["Cu", "3b", 0, 0, 0.5], ["Zn", "6c", 0, 0, 0.1272], ["Zn", "6c", 0, 0, 0.2512], ["Zn", "6c", 0, 0, 0.3776]], "relaxed_in": "r²SCAN", "starting_structure": "a calculated one from the Alexandria database"}, "ground_state": {"method": "r²SCAN", "program": "our DFT code", "energy_above_hull_meV_per_atom": 65, "magnetic_order": "none"}, "notes_on_the_results": {"notes": ["Within 1.5 eV of the Fermi level the density of states, per eV and atom and averaged over about 0.1 eV, is highest (0.32) at the lower end of that range. Within 1.5 eV of the Fermi level it is lowest (0.17) at +0.90 eV.", "The rest of the states lies in shells that aren't named, such as most elements' outer s, or in no orbital, as between the atoms. At the Fermi level it is so large that the named shells are a poor description. Most metals' empty p shells aren't projected on, so their neighbours' counts and shares take in part of that weight."]}, "run_times": {"this_property": ["Our DFT code, r²SCAN single point with density of states (8 atoms, 10×10×10 k-mesh, 18×18×18 k-mesh for the density of states): 50 s on 16 vCPUs (Intel Xeon)."]}}